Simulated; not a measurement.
{"material": "amorphous Zr₄₉Sc₃₂Hf₁₉ oxynitride with 9% N", "family": "amorphous high-κ oxides", "design": {"base": "Zr", "second": "Sc", "second_percent": 32, "third": "Hf", "third_percent": 19, "fourth": null, "fourth_percent": 0, "nitrogen": 9}, "nominal_atomic_percent": {"Hf": 6.88, "N": 5.74, "O": 58.04, "Sc": 11.59, "Zr": 17.75}, "method": "One cell of this glass, which learned potentials quenched from the melt and DFT then relaxed. One cell's values scatter about the glass's. Springs kept the hot anions from pairing. So fast a quench leaves more disorder than a real glass has, and the composition may really crystallise or unmix. VASP then calculated the cells in r²SCAN+rVV10 at one k-point, without spin. A cell counts as relaxed if no force is over 0.15 eV/Å. A learned potential proposes how the ions follow a strain or a field, and directions in which it slides are pinned. That can leave one cell's modulus a fifth too high. The moduli are Voigt's averages, an upper bound. Neighbours are counted within 1.32 times the cation's usual distance to its three nearest anions, and their means are over the cations. The mean bond length averages each kind of bond's median. The formation energy is from the elements' crystals and molecules, whose runs had their own cutoff and k-meshes, with no correction. The electrons' responses are plain r²SCAN's. The spectrum is of independent electrons on a finer mesh, with the empty bands raised by HSE06's shift. Tauc's line is fitted where α is 30,000 to 200,000 per cm, and no gap is given where it ends well below the cells' lowest transitions. The index is at 633 nm, from ε∞ in a finite field, with that spectrum's dispersion.", "check_against_measurements": {"summary": "Against measurements on dense films and bulk glasses of oxides and oxynitrides, this method's mean error, and its root-mean-square error in a change, were: density 1% low and 5% (45 cases); Young's modulus 18% low and 21% (29 cases); index 1% high and 3% (34 cases); dielectric constant κ 3% low and 37% (76 cases); Tauc gap 13% low and 23% (31 cases, and 1 with no value). Over amorphous materials of all sorts, they were 1% high and 2% for 50 bond lengths, and 1% high and 13% for 53 coordination numbers. No formation energy or thermal conductivity was compared.", "properties": {"density": {"bar": "met", "least_change_taken_as_resolved": "12%"}, "Young's modulus": {"bar": "missed, with an error in a change of 21% (23% among films), against a bar of 11% and 64% for predicting no change", "least_change_taken_as_resolved": "26%"}, "refractive index": {"bar": "missed, with an error in a change of 4.1% among films, against a bar of 3.5% and 19% for predicting no change", "least_change_taken_as_resolved": "7%"}, "dielectric constant κ": {"bar": "missed, with an error in a change of 37% (45% among films), against a bar of 15% and 90% for predicting no change", "least_change_taken_as_resolved": "57%"}, "Tauc gap": {"bar": "missed, with an error in a change of 23%, against a bar of 9% and 39% for predicting no change", "least_change_taken_as_resolved": "26%"}, "mean bond length": {"bar": "missed, with an error in a change of 2.7% among films, against a bar of 2% and 22% for predicting no change", "least_change_taken_as_resolved": "4%"}, "mean coordination number": {"bar": "missed, with an error in a change of 13% (15% among films), against a bar of 10% and 69% for predicting no change", "least_change_taken_as_resolved": "17%"}}}, "known_limit": "In the comparison with measurements, five of nine films with much La or Zr had a calculated κ of 1.6 to 1.8 times the measured one, though two of LaLuO₃ had a third too little. So a rise in κ that comes from adding either may not be real.", "atoms_in_the_cell": {"Hf": 7, "N": 5, "O": 59, "Sc": 11, "Zr": 18}, "density_g_per_cm3": 5.707, "youngs_modulus_gpa": 137.397, "mean_coordination": 6.028, "mean_bond_length_angstrom": 2.11, "formation_energy_ev_per_atom": -3.534, "static_dielectric_constant": 21.519, "refractive_index": 2.184, "tauc_gap_ev": 4.165, "bulk_modulus_gpa": 125.99, "shear_modulus_gpa": 52.114, "electronic_dielectric_constant": 4.578, "hse06_gap_between_levels_at_gamma_ev": 4.061, "failures": [], "structure_from_the_learned_potential": {"cubic_cell_side_angstrom": 10.872, "positions_angstrom": {"Hf": [[2.881, 3.145, 7.578], [10.425, 10.241, 1.566], [4.9, 3.632, 3.659], [1.827, 4.086, 4.781], [2.98, 7.174, 6.605], [5.724, 5.644, 0.612], [6.122, 1.752, 8.42]], "N": [[0.674, 7.103, 3.002], [7.418, 10.706, 4.754], [1.075, 3.035, 6.493], [6.188, 2.289, 4.653], [5.928, 5.112, 4.659]], "O": [[8.654, 4.704, 2.806], [4.198, 8.747, 7.18], [9.993, 4.173, 9.217], [1.043, 8.088, 5.758], [10.021, 0.526, 6.858], [10.831, 1.297, 1.754], [2.239, 7.284, 8.448], [2.699, 1.328, 8.291], [4.846, 3.271, 8.069], [10.633, 6.892, 8.347], [2.017, 4.411, 8.847], [8.627, 9.227, 2.059], [5.587, 1.58, 10.321], [3.722, 5.182, 0.555], [10.521, 9.801, 3.752], [6.906, 8.538, 7.536], [9.064, 2.932, 1.011], [4.006, 1.814, 2.985], [0.357, 4.817, 1.255], [0.999, 9.806, 0.105], [3.698, 3.582, 5.627], [1.761, 2.442, 0.31], [5.144, 6.675, 9.867], [6.733, 4.265, 10.3], [8.222, 6.588, 9.489], [6.649, 9.374, 10.272], [0.035, 4.74, 4.081], [4.891, 9.759, 2.089], [1.837, 10.289, 2.499], [9.604, 9.187, 8.506], [9.542, 5.592, 6.574], [5.407, 6.626, 2.35], [1.518, 5.673, 6.071], [7.076, 5.767, 7.421], [9.381, 8.312, 5.901], [6.652, 0.909, 1.742], [1.653, 10.706, 5.765], [9.2, 10.427, 10.802], [5.992, 3.918, 1.908], [3.049, 7.859, 2.315], [4.128, 5.739, 7.349], [7.98, 2.011, 9.575], [9.492, 2.137, 4.587], [9.039, 6.994, 3.732], [10.186, 7.676, 0.372], [3.224, 0.42, 0.564], [2.029, 7.163, 0.034], [1.25, 2.359, 3.771], [7.712, 6.621, 1.267], [7.502, 0.501, 7.465], [1.407, 9.804, 8.367], [3.025, 4.677, 3.198], [4.024, 9.406, 10.062], [6.73, 7.98, 4.212], [3.331, 7.796, 4.719], [4.991, 0.384, 7.424], [10.802, 1.412, 9.517], [4.799, 10.039, 4.722], [7.286, 3.192, 7.269]], "Sc": [[5.353, 10.652, 0.312], [8.24, 8.377, 0.135], [2.885, 9.238, 0.848], [6.104, 9.917, 6.352], [0.022, 9.543, 6.815], [0.32, 5.011, 7.763], [5.389, 8.425, 8.978], [3.091, 10.475, 7.227], [3.243, 5.938, 9.553], [9.992, 3.236, 2.985], [1.793, 0.604, 9.897]], "Zr": [[10.557, 6.55, 5.106], [2.219, 1.416, 2.045], [0.689, 8.137, 9.596], [8.024, 4.591, 8.831], [1.596, 8.723, 3.82], [10.748, 3.023, 10.776], [4.84, 8.292, 3.463], [5.712, 0.574, 3.553], [7.845, 1.643, 5.655], [8.561, 9.121, 4.071], [9.876, 6.289, 1.88], [0.405, 1.44, 5.515], [5.693, 4.593, 6.579], [7.176, 6.043, 3.376], [9.141, 0.35, 8.933], [7.1, 2.512, 0.637], [8.572, 7.384, 7.656], [2.217, 6.007, 1.792]]}}, "structure_relaxed_by_dft": {"cubic_cell_side_angstrom": 10.859, "positions_angstrom": {"Hf": [[2.877, 3.132, 7.551], [10.432, 10.226, 1.567], [4.876, 3.643, 3.657], [1.813, 4.074, 4.766], [2.968, 7.143, 6.608], [5.736, 5.655, 0.61], [6.121, 1.741, 8.416]], "N": [[0.656, 7.15, 3.004], [7.398, 10.705, 4.738], [1.062, 3.01, 6.464], [6.152, 2.285, 4.673], [5.904, 5.123, 4.656]], "O": [[8.644, 4.715, 2.788], [4.19, 8.716, 7.178], [9.985, 4.147, 9.2], [1.053, 8.073, 5.766], [10.024, 0.516, 6.847], [10.832, 1.314, 1.708], [2.237, 7.272, 8.45], [2.714, 1.313, 8.26], [4.842, 3.236, 8.036], [10.624, 6.882, 8.307], [2.012, 4.396, 8.82], [8.651, 9.188, 2.065], [5.58, 1.587, 10.315], [3.722, 5.191, 0.561], [10.506, 9.855, 3.78], [6.908, 8.527, 7.541], [9.042, 2.935, 1.009], [3.997, 1.826, 2.983], [0.351, 4.811, 1.274], [1.002, 9.796, 0.088], [3.681, 3.585, 5.607], [1.778, 2.441, 0.286], [5.14, 6.674, 9.854], [6.709, 4.259, 10.285], [8.233, 6.558, 9.488], [6.636, 9.377, 10.259], [0.033, 4.758, 4.063], [4.871, 9.744, 2.092], [1.806, 10.289, 2.475], [9.608, 9.17, 8.513], [9.523, 5.566, 6.559], [5.386, 6.624, 2.353], [1.511, 5.657, 6.064], [7.065, 5.765, 7.419], [9.374, 8.306, 5.9], [6.631, 0.908, 1.751], [1.669, 10.655, 5.703], [9.194, 10.413, 10.803], [5.994, 3.94, 1.919], [3.04, 7.855, 2.331], [4.113, 5.708, 7.354], [7.968, 2.004, 9.568], [9.474, 2.145, 4.567], [9.018, 6.981, 3.746], [10.178, 7.675, 0.359], [3.232, 0.417, 0.561], [2.022, 7.151, 0.044], [1.238, 2.364, 3.745], [7.68, 6.631, 1.261], [7.504, 0.494, 7.451], [1.428, 9.789, 8.337], [3.015, 4.672, 3.192], [4.003, 9.388, 10.054], [6.722, 7.989, 4.228], [3.338, 7.752, 4.729], [5.002, 0.346, 7.449], [10.796, 1.397, 9.497], [4.759, 10.035, 4.742], [7.287, 3.184, 7.26]], "Sc": [[5.332, 10.651, 0.321], [8.23, 8.385, 0.134], [2.878, 9.217, 0.851], [6.113, 9.894, 6.349], [0.023, 9.519, 6.819], [0.31, 4.988, 7.746], [5.373, 8.42, 8.965], [3.1, 10.449, 7.187], [3.236, 5.921, 9.547], [9.981, 3.252, 2.965], [1.809, 0.592, 9.865]], "Zr": [[10.551, 6.547, 5.102], [2.223, 1.429, 2.026], [0.685, 8.124, 9.58], [8.022, 4.581, 8.833], [1.616, 8.747, 3.843], [10.741, 3.001, 10.768], [4.832, 8.279, 3.473], [5.685, 0.573, 3.563], [7.834, 1.659, 5.649], [8.562, 9.121, 4.078], [9.866, 6.306, 1.888], [0.4, 1.405, 5.467], [5.694, 4.582, 6.576], [7.16, 6.04, 3.373], [9.13, 0.347, 8.924], [7.079, 2.52, 0.653], [8.558, 7.352, 7.64], [2.222, 6.007, 1.794]]}}, "run_times": ["melt and quench on the learned potential PET-MAD-S 1.6 (with VASP's single points, to correct its pressure), 6 runs (100 to 102 atoms): 6,323 to 13,304 s each on 4 vCPUs (AMD EPYC).", "r²SCAN+rVV10 relaxation in VASP, 6 runs (100 to 102 atoms): 219 to 1,460 s each on 16 vCPUs (AMD EPYC).", "r²SCAN response to a field in VASP, 4 runs (100 to 102 atoms): 2,042 to 2,421 s each on 16 vCPUs (AMD EPYC).", "r²SCAN+rVV10 force constants in VASP, 4 runs (100 to 102 atoms): 340 to 833 s each on 16 vCPUs (AMD EPYC, Intel Xeon).", "r²SCAN+rVV10 elastic constants in VASP, 6 runs (100 to 102 atoms): 847 to 1,505 s each on 16 vCPUs (AMD EPYC, Intel Xeon).", "HSE06 levels in VASP, 4 runs (100 to 102 atoms): 127 to 311 s each on 16 vCPUs (AMD EPYC, Intel Xeon).", "r²SCAN optical spectrum in VASP, 4 runs (100 to 102 atoms): 420 to 860 s each on 16 vCPUs (AMD EPYC, Intel Xeon)."]}